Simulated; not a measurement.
{"formula": "GaIrS3", "space_group": "P2_1/m", "property": "band gap", "method": {"name": "HSE06, without phonons or spin–orbit coupling, but for the values that name the coupling", "program": "dft", "known_error": "In our tests on nine compounds of Pd, Pt or Ir without moments, none an oxide, fluoride or chloride, HSE06 missed the measured gap by 0.3 eV on average, either way."}, "notes": ["In our tests on eight semiconductors of Ru or Ir, HSE06's gaps were 0.3 eV wider than measured on average, and r²SCAN's were the nearer in six.", "HSE06's band edges were sought on its k-mesh, at points where the ground state's bands lie at or near their edges, and where its own levels pointed to a narrower gap. So a place that symmetry doesn't fix is usually taken from those bands, and is only rough.", "The change that spin–orbit coupling makes to the gap is from HSE06 made self-consistent with it.", "Coordinates of k are in the reciprocal axes of the conventional cell."], "structure": {"cell": {"a": 6.079, "b": 3.608, "c": 9.215, "beta": 97.86}, "sites": [["Ga", "2e", 0.0214, 0.25, 0.2552], ["Ir", "2e", 0.4586, 0.25, 0.8302], ["S", "2e", 0.146, 0.25, 0.6498], ["S", "2e", 0.3902, 0.25, 0.2928], ["S", "2e", 0.7091, 0.25, 0.0559]], "relaxed_in": "r²SCAN+rVV10", "starting_structure": "a calculated one from the Alexandria database"}, "values": {"band_gap_eV": 1.93, "gap_type": "indirect", "valence_top_at": "zone-boundary point k = (0.5, 0, −0.5)", "conduction_bottom_at": "Γ", "least_direct_gap_eV": 2.22, "least_direct_gap_at": "near k = (0.5, 0, −0.33)", "band_gap_with_spin_orbit_eV": 1.92, "least_direct_gap_with_spin_orbit_eV": 2.25}, "ground_state": {"method": "r²SCAN+rVV10", "program": "dft", "energy_above_hull_meV_per_atom": 90, "band_gap_eV": 1.16, "band_gap_with_spin_orbit_eV": 1.15, "magnetic_order": "none"}, "run_times": {"this_property": ["HSE06 single point with band energies, 2 runs (10 atoms): 16 s (30 k-points, bands at 2 k-points) and 27 s (80 k-points, bands at 6 k-points) on 16 vCPUs (AMD EPYC).", "HSE06+SOC single point with band energies (10 atoms, 30 k-points, bands at 2 k-points): 1.7 min on 16 vCPUs (AMD EPYC).", "Together these used 38 vCPU-minutes."]}}